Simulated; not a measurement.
{"formula": "TlScGeCl6", "space_group": "P312", "property": "refractive index and optical absorption", "method": {"name": "r²SCAN+rVV10 by independent particles, moved to HSE06's gap, without excitons, local fields, phonons or spin–orbit coupling", "program": "dft", "known_error": "In our tests on 54 crystals with direct gaps over 1.2 eV, it missed the refractive index measured below the gap by 3% on average, while Abbe numbers were about a quarter too high, and absorption near the edge was often only half the measured."}, "notes": ["The onsets rest on HSE06's gap, which is too narrow in such halides, and leave out excitons, which lower a real edge and so take back part of that error. In our tests on five, that gap lay from 1.5 eV under the measured edge of absorption to 0.3 above it.", "In our tests on five halides of Tl or Pb, HSE06's gap with the coupling was 0.4 to 1.0 eV narrower than the measured one.", "Coordinates of k are in the reciprocal axes of the conventional cell.", "The remaining notes are on the crystal's structure and ground state.", "The gap of a halide in r²SCAN+rVV10 is typically 25 to 35% too narrow, by our tests."], "structure": {"cell": {"a": 6.732, "c": 6.656}, "sites": [["Tl", "1a", 0, 0, 0], ["Sc", "1d", "1/3", "2/3", 0.5], ["Ge", "1f", "2/3", "1/3", 0.5], ["Cl", "6l", 0.0172, 0.3829, 0.2816]], "relaxed_in": "r²SCAN+rVV10", "starting_structure": "a calculated one from the Alexandria database"}, "values": {"refractive_index_at_long_wavelengths": 1.95, "electronic_permittivity": 3.81, "refractive_index_at_589_nm": 2.02, "refractive_index_at_589_nm_by_polarisation": {"across c": 2.04, "along c": 1.98}, "birefringence_at_long_wavelengths": 0.051, "birefringence_at_589_nm": 0.067, "abbe_number": 19, "onset_of_direct_absorption_at_1_per_μm_eV": 4.21, "onset_above_band_gap_eV": 0.15, "onset_of_direct_absorption_at_10_per_μm_eV": 4.24, "direct_absorption_at_589_nm_per_μm": 0, "efficiency_of_an_ideal_solar_cell_0.5_μm_thick_by_direct_absorption_percent": 0.0}, "ground_state": {"method": "r²SCAN+rVV10", "program": "dft", "energy_above_hull_meV_per_atom": 41, "magnetic_order": "none"}, "notes_on_the_results": {"notes": ["Every transition is moved up by 0.90 eV, which makes the least direct gap 4.21 eV, as in HSE06. The band gap in HSE06 is 4.06 eV, and without phonons nothing is absorbed between the two.", "The transition across r²SCAN+rVV10's least direct gap, at a point near k = (0, 0, 0.05), is allowed: its Kane energy 2|p|²/m is 1.35 eV, as a mean over polarisations (2.0 across c and 0.00 along c). That is summed over the 2 transitions within about 0.03 eV of the lowest.", "The polarisations' onsets lie close together: their spread, from where one reaches 1 per μm to where all do, is 0.06 eV.", "Up to 11 eV, the mean ε₂, smoothed by 0.1 eV, has peaks of 5.0 at 4.4 eV, 3.6 at 5.2 eV, 6.7 at 6.0 eV and 7.1 at 7.8 eV.", "Spin–orbit coupling, which is left out, narrows the band gap by 0.09 eV, but hardly changes the least direct one."]}, "run_times": {"this_property": ["HSE06 single point with band energies (9 atoms, 3×3×3 k-mesh, bands at 8 k-points): 28 s on 16 vCPUs (Intel Xeon).", "r²SCAN+rVV10 single point with independent-particle optics (9 atoms, 81 k-points, 92 bands, k·p interpolation between the k-points): 53 s on 4 vCPUs (Intel Xeon).", "r²SCAN+rVV10 single point with independent-particle optics (9 atoms, 81 k-points, 1 k-point for the optics, 25 empty bands): 18 s on 4 vCPUs (AMD EPYC).", "Together these used 12 vCPU-minutes."]}}